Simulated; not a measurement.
{"formula": "Ca4Mg2Zn3", "space_group": "C2/m", "property": "electric field gradients and quadrupole couplings", "method": {"name": "r²SCAN", "program": "dft", "known_error": "In our tests on 74 crystals, 83 quadrupole couplings of various elements lay typically 10% from the measured ones, and within 25% four times in five, though small ones can be far off."}, "caution": "Some of these results are doubtful; see the notes after them.", "structure": {"cell": {"a": 17.685, "b": 3.67, "c": 7.826, "beta": 106.06}, "sites": [["Ca", "4i", 0.2561, 0, 0.2637], ["Ca", "4i", 0.4361, 0, 0.6452], ["Mg", "4i", 0.389, 0, 0.0342], ["Zn", "2a", 0, 0, 0], ["Zn", "4i", 0.0884, 0, 0.6861]], "relaxed_in": "r²SCAN", "starting_structure": "a calculated one from the Alexandria database"}, "values": {"sites": null}, "ground_state": {"method": "r²SCAN", "program": "dft", "energy_above_hull_meV_per_atom": 102, "magnetic_order": "none"}, "notes_on_the_results": {"notes": ["The gradients are for atoms at rest. Vzz is the tensor's principal value of largest size, in 10²¹ V/m², and η its asymmetry. C_Q is the size of eQVzz/h, for ⁶⁷Zn, which has spin 5/2 and Q = +122 mb (Stone, IAEA, INDC(NDS)-0833, 2021). A site's number counts its element's sites in the structure's order. None is given as a value, since a gradient at Zn didn't settle.", "At Zn1, Vzz = −1.59 at 69° to its shortest bond (to Mg) and η = 0.61, so ⁶⁷Zn has C_Q = 4.68 MHz and its highest NQR line at 1.32 MHz. A coarser mesh of k-points changes it by 23%.", "The gradient at Zn2 didn't settle, since its Vzz of about −0.41 changes by 0.27 on a coarser mesh of k-points.", "Vzz at other sites: Ca1 +0.97 (with η = 0.83, so of unsure sign), Ca2 −1.17, Mg −0.49.", "At another element's site that isn't called unsure, a coarser mesh of k-points may change the gradient by up to a quarter, or by 0.04 × 10²¹ V/m² where it is small."]}, "run_times": {"this_property": ["r²SCAN single point with electric field gradients, 2 runs (9 atoms): 20 s (756 k-points) and 31 s (1,728 k-points) on 16 vCPUs (AMD EPYC)."]}}